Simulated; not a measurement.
{"formula": "CaW2O6", "space_group": "C2/m", "property": "refractive index and optical absorption", "method": {"name": "r²SCAN+U by independent particles, moved to HSE06's gap, without excitons, local fields, phonons or spin–orbit coupling", "program": "dft", "known_error": "We have no test on magnets, and in our tests on 54 other crystals with direct gaps over 1.2 eV, it missed the refractive index measured below the gap by 3% on average."}, "notes": ["Those differ slightly, which adds to the error of any difference between the runs, and can by itself fail a check.", "In a magnet one shift for all transitions is crude, and those within an ion's own shell, which colour many such crystals, are missing. If p, d or f levels of W form a band edge, spin–orbit coupling mixes them, which can brighten a weak or forbidden transition, though not one that parity forbids, and can shrink the spread between polarisations.", "Spin–orbit coupling, which is left out, may change the gap and this spectrum.", "The onsets share the error of HSE06's gap. In our one test on a magnet of a 4d or 5d metal HSE06's gap was about 2 eV wider than the measured one, and in 44 magnetic insulators of 3d metals it missed by 0.7 eV on average.", "Coordinates of k are in the reciprocal axes of the conventional cell.", "The remaining notes are on the crystal's structure and ground state.", "The gap in r²SCAN+U may be too narrow, but a U on Mo or W can also open a gap in a crystal that is really a metal.", "The magnetic orders were compared without spin–orbit coupling, which is strong on W, and can change which is lowest.", "r²SCAN+U can choose the wrong magnetic order, or give one to a crystal that really has none.", "A U can give moments to a compound with one d electron that really has none, as it does the metal SrVO₃, and VO₂, whose ions really pair.", "With a U, an order of the d orbitals can distort a crystal far more than it really does."], "caution": "Some of these results are doubtful; see the notes after them.", "structure": {"cell": {"a": 5.1, "b": 9.525, "c": 4.907, "beta": 91.25}, "sites": [["Ca", "2a", 0, 0, 0], ["W", "4h", 0, 0.3407, 0.5], ["O", "4i", 0.3701, 0, 0.7177], ["O", "8j", 0.1894, 0.182, 0.2867]], "relaxed_in": "r²SCAN+U (U = 3 eV on W)", "starting_structure": "a calculated one from the Alexandria database"}, "values": {"refractive_index_at_long_wavelengths": 2.22, "electronic_permittivity": 4.92, "refractive_index_at_589_nm": 2.36, "refractive_index_at_589_nm_by_polarisation": {"at 13° from c": 2.05, "along b": 2.39, "at 15° from a": 2.69}, "birefringence_at_long_wavelengths": 0.445, "birefringence_at_589_nm": 0.644, "abbe_number": null, "onset_of_direct_absorption_at_1_per_μm_eV": 1.84, "onset_above_band_gap_eV": 0.07, "onset_of_direct_absorption_at_10_per_μm_eV": 2.03, "direct_absorption_at_589_nm_per_μm": 12, "efficiency_of_an_ideal_solar_cell_0.5_μm_thick_by_direct_absorption_percent": 23.5}, "ground_state": {"method": "r²SCAN+U", "program": "dft", "energy_above_hull_meV_per_atom": 84, "magnetic_order": "ferromagnetic", "kind_of_order_is_decided_in_this_method": false}, "notes_on_the_results": {"notes": ["Every transition is moved down by 0.24 eV, which makes the least direct gap 1.81 eV, as in HSE06. The band gap in HSE06 is 1.78 eV, and without phonons nothing is absorbed between the two.", "The transition across r²SCAN+U's least direct gap, at a point near k = (0.47, 0.45, −0.09), is weak: its Kane energy 2|p|²/m is 0.04 eV, as a mean over polarisations. No transition at that point up to 3.0 eV higher has a mean Kane energy of 1 eV.", "Some polarisation reaches 1 per μm at 1.82 eV, and at 2.54 eV all of them do, a spread of 0.71 eV. The first polarisation lies at 30° from a and the last at 14° from c, 75° apart.", "Up to 9 eV, the mean ε₂, smoothed, has peaks of 2.2 at 2.1 eV, 6.0 at 5.2 eV and 5.9 at 8.3 eV.", "Light of 589 nm lies above the direct gap, so the index there is the real part of a complex one, which we haven't tested and which can change fast with the wavelength. The mean index doesn't rise from 656 nm to 486, where it is 2.65 and 2.14, so it has no Abbe number.", "Sunlight (AM1.5G) offers 20.2 mA/cm² above the band gap of 1.78 eV, of which a film 500 nm thick on a mirror, with no reflection at its front, absorbs 17.3. With only the radiative loss of a perfect absorber with that gap, a film's efficiency would be 23.5%.", "HSE06 can hold up moments and open a false gap in a compound of a 4d or 5d metal that is really a metal, as many ruthenates and molybdates are.", "The remaining notes are on the crystal's structure and ground state.", "The crystal's relaxation began in space group P-31m with 9 atoms in the primitive cell, and didn't keep that symmetry.", "One compound that might be among its lowest competing phases, W₈O₂₁ (from the Materials Project, space group Pbam, with 116 atoms in its primitive cell), went uncalculated, so the energy above the hull may be too low.", "The magnetic order is undecided, since an order that lay near or below parallel spins in rougher runs has no final run on this structure.", "A U works against bonds between atoms of Mo or W, and favours moments in their place: in our tests with r²SCAN, it removed the pairs of MoO₂'s measured structure, and took the real La₂Mo₂O₇ from 9 to 67 meV per atom above the hull. Here such atoms have moments and lie near enough to bond, so those moments, the structure and any gap may be false, and the crystal may seem more stable than it is."]}, "run_times": {"this_property": ["HSE06 single point with band energies (9 atoms, 64 k-points, bands at 4 k-points, spin-polarised): 22 s on 16 vCPUs (AMD EPYC).", "PBEsol+U single point, 2 runs (9 atoms, 3×3×3 k-mesh, spin-polarised): 4 to 5 s each on 4 vCPUs (Intel Xeon).", "PBEsol+U search for the lowest filling of the orbitals (9 atoms, 3×3×3 k-mesh, spin-polarised, light settings): 21 s on 4 vCPUs (Intel Xeon).", "HSE06 single point with band energies (9 atoms, 64 k-points, bands at 4 k-points, spin-polarised): 74 s on 16 vCPUs (AMD EPYC).", "r²SCAN+U single point with independent-particle optics, 2 runs (9 atoms, 320 k-points, spin-polarised): 23 s (1 k-point for the optics, 29 empty bands) and 2.8 min (42 empty bands) on 16 vCPUs (AMD EPYC).", "Together these used 79 vCPU-minutes."]}}